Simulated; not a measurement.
{"formula": "Sr4BiPO", "space_group": "I4mm", "property": "spin–orbit splittings at the band edges", "method": {"name": "r²SCAN with spin–orbit coupling", "program": "dft", "known_error": "In our tests on 11 semiconductors with no atom heavier than tellurium, r²SCAN's split-off energies were typically 5% under the measured ones (in Carrier and Wei, arXiv:cond-mat/0403409), while its gaps are usually too narrow, and its spin splittings have had only one test against measurement (Sakano et al., arXiv:1205.3005)."}, "notes": ["The bands, and so the gap, were made self-consistent with spin–orbit coupling, with no atom moved.", "Coordinates of k are in the reciprocal axes of the conventional cell.", "The remaining notes are on the crystal's structure and ground state.", "Without spin–orbit coupling, the gap in r²SCAN+rVV10 of a compound of Pb, Bi or Po can be far wider than the real one, as it is in PbTe and Bi₂Te₃.", "With spin–orbit coupling a gap in r²SCAN+rVV10 is usually too narrow, so it needn't be nearer the real one than the gap without."], "values": {"r²SCAN_gap_without_the_coupling_eV": 1.44, "r²SCAN_gap_with_the_coupling_eV": 1.03, "valence_top_at": "Γ", "conduction_bottom_at": "zone-boundary point k = (0, 0, 1)", "valence_spin_splitting_meV": 0, "valence_spin_splitting_coefficient_α_eV_Å": "under 0.05", "conduction_spin_splitting_meV": 0, "conduction_spin_splitting_coefficient_α_eV_Å": "under 0.05"}, "structure": {"cell": {"a": 4.863, "c": 17.161}, "sites": [["Sr", "2a", 0, 0, 0], ["Sr", "2a", 0, 0, 0.3554], ["Sr", "4b", 0, 0.5, 0.1578], ["Bi", "2a", 0, 0, 0.8043], ["P", "2a", 0, 0, 0.5336], ["O", "2a", 0, 0, 0.142]], "relaxed_in": "r²SCAN+rVV10", "starting_structure": "a calculated one from the Alexandria database"}, "ground_state": {"method": "r²SCAN+rVV10", "program": "dft", "energy_above_hull_meV_per_atom": 3, "magnetic_order": "none"}, "notes_on_the_results": {"notes": ["Without the coupling, neither edge is a threefold level that lies clear of the other bands, so no split-off energy is given.", "Spins at the valence edge: the band's two branches lie within 1 meV of each other. Near Γ they have no splitting that is linear in k, or one with a coefficient under 0.05 eV Å. The fit gives about 0.016, which is too small to be resolved here.", "Spins at the conduction edge: the band's two branches lie within 1 meV of each other. Near the zone-boundary point k = (0, 0, 1) they have no splitting that is linear in k, or one with a coefficient under 0.05 eV Å. The fit gives about 0.024, which is too small to be resolved here."]}, "run_times": {"this_property": ["r²SCAN single point, 2 runs (7 atoms): 7 s (75 k-points) and 12 s (243 k-points) on 4 vCPUs (AMD EPYC).", "r²SCAN single point with band energies, 6 runs (7 atoms, 75 k-points): from 8 s (bands at 6 k-points) to 16 s (bands at 50 k-points) on 4 vCPUs (AMD EPYC), summing to 59 s.", "r²SCAN+SOC single point with band energies (7 atoms, 75 k-points, with a search for the band edges over many further k-points): 17 s on 16 vCPUs (AMD EPYC).", "Together these used 9.7 vCPU-minutes."]}}